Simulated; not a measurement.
{"formula": "C5H10N2O", "space_group": "Cc", "property": "spin–orbit splittings at the band edges", "method": {"name": "r²SCAN with spin–orbit coupling", "program": "dft", "known_error": "In our tests on 11 semiconductors with no atom heavier than tellurium, r²SCAN's split-off energies were typically 5% under the measured ones (in Carrier and Wei, arXiv:cond-mat/0403409), while its gaps are usually too narrow, and its spin splittings have had only one test against measurement (Sakano et al., arXiv:1205.3005)."}, "notes": ["The bands, and so the gap, were made self-consistent with spin–orbit coupling, with no atom moved.", "Coordinates of k are in the reciprocal axes of the conventional cell.", "The remaining notes are on the crystal's structure and ground state.", "In a crystal of molecules, the gap in r²SCAN+rVV10 was typically 35 to 45% narrower than by G₀W₀ in our tests."], "structure": {"cell": {"a": 13.059, "b": 10.871, "c": 4.5, "beta": 104.95}, "sites": [["C", "4a", 0, 0.1261, 0], ["C", "4a", 0.0085, 0.2872, 0.3022], ["C", "4a", 0.0498, 0.3767, 0.5534], ["C", "4a", 0.3113, 0.3346, 0.1589], ["C", "4a", 0.4077, 0.3084, 0.4102], ["H", "4a", 0.0258, 0.043, 0.9113], ["H", "4a", 0.0809, 0.3297, 0.7725], ["H", "4a", 0.1137, 0.433, 0.5083], ["H", "4a", 0.1347, 0.1555, 0.3798], ["H", "4a", 0.2445, 0.3601, 0.2518], ["H", "4a", 0.2466, 0.0236, 0.7505], ["H", "4a", 0.287, 0.2543, 0.0114], ["H", "4a", 0.3122, 0.117, 0.5886], ["H", "4a", 0.326, 0.4103, 0.0156], ["H", "4a", 0.486, 0.0622, 0.0752], ["O", "4a", 0.2445, 0.0678, 0.5572], ["N", "4a", 0.0629, 0.1878, 0.2474], ["N", "4a", 0.4146, 0.2076, 0.6004]], "relaxed_in": "r²SCAN+rVV10", "starting_structure": "a measured one from the Crystallography Open Database"}, "values": {"r²SCAN_gap_without_the_coupling_eV": 4.69, "r²SCAN_gap_with_the_coupling_eV": 4.69, "valence_top_at": "zone-boundary point k = (0.5, 0.5, −0.5)", "conduction_bottom_at": "near k = (0, 0.17, 0)", "valence_spin_splitting_meV": 0, "valence_spin_splitting_coefficient_α_eV_Å": "under 0.05", "conduction_spin_splitting_meV": 0}, "ground_state": {"method": "r²SCAN+rVV10", "program": "dft", "energy_above_hull_meV_per_atom": 93, "magnetic_order": "none"}, "notes_on_the_results": {"notes": ["Without the coupling, neither edge is a threefold level that lies clear of the other bands, so no split-off energy is given.", "Spins at the valence edge: the band's two branches lie within 1 meV of each other. Near the zone-boundary point k = (0.5, 0.5, −0.5) they have no splitting that is linear in k, or one with a coefficient under 0.05 eV Å.", "Spins at the conduction edge: the band's two branches lie within 1 meV of each other. The edge lies 0.096 Å⁻¹ from Γ, where time reversal makes them meet, and 4.1 meV lower than the band there. That is more than the splitting, so the edge has been moved by something else, and no linear coefficient describes it.", "The remaining notes are on the crystal's structure and ground state.", "Its volume ends 8% smaller than in the measured structure from which it began. The calculation leaves out thermal and zero-point expansion."]}, "run_times": {"this_property": ["r²SCAN single point (36 atoms, 36 k-points): 15 s on 4 vCPUs (AMD EPYC).", "r²SCAN single point (36 atoms, 135 k-points): 12 s on 16 vCPUs (AMD EPYC).", "r²SCAN single point with band energies, 3 runs (36 atoms, 36 k-points): from 8 s (bands at 10 k-points) to 17 s (bands at 93 k-points) on 16 vCPUs (AMD EPYC), summing to 36 s.", "r²SCAN+SOC single point with band energies (36 atoms, 36 k-points, with a search for the band edges over many further k-points): 47 s on 16 vCPUs (AMD EPYC).", "Together these used 26 vCPU-minutes."]}}